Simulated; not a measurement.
{"formula": "Rh2MnSn", "space_group": "I4/mmm", "property": "relaxed structure and ground state", "method": {"name": "optB88-vdW", "program": "VASP 6.6.1", "in_general": "The crystal is relaxed with density functional theory in VASP, a plane-wave PAW code, using optB88-vdW, a nonlocal van der Waals functional, with spin. DFT starts from a learned potential's guess (PET-MAD or PET-OMat) where that lies near the starting structure, and from the starting structure too where the guess goes far. A few collinear magnetic orders are tried wherever a moment survives, and the relaxation keeps the starting symmetry unless such an order lowers it. All this is at 0 K, for perfectly ordered crystals, without zero-point energy, spin–orbit coupling or a Hubbard U. VASP gives the energies, forces and stresses, and our own optimiser moves the atoms and the cell, with the stress corrected for the finite cutoff.", "caveats": ["This functional's exchange is a GGA's, which makes a magnetic insulator's gap far too narrow, or closes it. In our test rev-vdW-DF2 gave NiCl₂ 1.0 eV, where HSE06 gave 4.2."]}, "notes": ["This functional's exchange is a GGA's, which makes a magnetic insulator's gap far too narrow, or closes it. In our test rev-vdW-DF2 gave NiCl₂ 1.0 eV, where HSE06 gave 4.2."], "values": {"volume_Å3_per_atom": 15.46, "density_g_per_cm3": 10.19, "formation_energy_eV_per_atom": -0.392, "band_gap_eV": 0.0, "magnetic_order": "antiferromagnetic", "net_spin_moment_μB_per_formula_unit": 0.0, "largest_atomic_spin_moment_μB": 3.73}, "structure": {"cell": {"a": 4.227, "c": 6.92}, "sites": [["Rh", "4d", 0, 0.5, 0.25], ["Mn", "2a", 0, 0, 0], ["Sn", "2b", 0, 0, 0.5]], "relaxed_in": "optB88-vdW", "starting_structure": "a measured one from the Crystallography Open Database", "before_relaxation": {"space_group": "Fm-3m", "cell": {"a": 6.242}, "sites": [["Rh", "8c", 0.25, 0.25, 0.25], ["Mn", "4a", 0, 0, 0], ["Sn", "4b", 0.5, 0.5, 0.5]]}}, "measured": ["Measured at an unlisted temperature, in space group Fm-3m: a = 6.242 Å (Suits, Solid State Communications 18, 423, 1976; COD 1539535). The relaxed volume is 1.7% larger. The relaxed crystal is less symmetric than the measured one: its cell's shape differs by strains of up to 9.8%."], "notes_on_the_results": {"notes": ["Relaxed Rh₂MnSn: space group I4/mmm, 4 atoms in the primitive cell, 15.46 Å³ per atom, 10.19 g/cm³", "The crystal began in space group Fm-3m with 4 atoms in the primitive cell, and lost some of that symmetry.", "Neighbours: Rh has 4 Mn at 2.73 Å, 4 Sn at 2.73 Å and 4 Rh at 2.99 Å [cuboctahedron]. Mn has 8 Rh at 2.73 Å and 4 Sn at 2.99 Å [cuboctahedron]. Sn has 8 Rh at 2.73 Å and 4 Mn at 2.99 Å [cuboctahedron].", "Formation energy: −0.392 eV per atom, from fcc Rh (space group Fm-3m), antiferromagnetic γ-Mn (space group I4/mmm, not its usual form) and grey Sn (space group Fd-3m).", "Magnetism: antiferromagnetic, with no net moment. Spins are parallel out to 4.23 Å, and opposed in all of the Mn–Mn pairs at 4.57 Å and in none at 5.98 Å. The spins form alternating (001) layers, 3.5 Å apart. In the usual cubic axes of the undistorted crystal, they are (100) layers. The moments within atomic spheres, whose radii are about 0.4 of each atom's shortest bond and so grow with it, are Mn ±3.73, Sn ±0.03 μB.", "This is the lowest state found from six collinear starts. On the structure to which parallel spins first relaxed, rougher runs with fewer k-points give the states these energies in meV per Mn, by the share of Mn–Mn pairs that are opposed: parallel, 0; 1/4 at 4.45 Å and half at 6.29 Å, +38; this order (2/3 at 4.45 Å and none at 6.29 Å), +49; 2/3 at 4.45 Å and 1/3 at 6.29 Å, +51. With each relaxed and with the full k-points, this state lies 40 meV per Mn below parallel spins. The list leaves out further states, from +60 up.", "This order ends lower than in the list, after a relaxation that strains the crystal by up to 9.6%.", "Parallel spins gain 12.2 meV per Mn by a distortion that changes the crystal's symmetry, to which an opposed order led, and the comparison allows for that.", "Band gap (optB88-vdW): none, so it is a metal. Its electrons could fill whole bands, but these overlap the next by at least 1.21 eV. The density of states at the Fermi level, averaged over about 0.1 eV, is 0.22 per eV per atom."]}, "run_times": {"this_calculation": ["VASP, optB88-vdW single point, 10 runs (spin-polarised): from 34 s (4 atoms, 432 k-points, light settings) to 5.1 min (8 atoms, 384 k-points) on 16 vCPUs (AMD EPYC), summing to 18 min.", "VASP, optB88-vdW single point, 2 runs (16 atoms, 128 k-points, spin-polarised, light settings): 2.5 to 8.9 min each on 32 vCPUs.", "The learned potential PET-OMat, finite-difference Hessian to precondition DFT's relaxation, 6 runs: from 12 s to 14 s (both of those: 4 atoms) on 4 vCPUs (AMD EPYC), summing to 74 s.", "VASP, optB88-vdW relaxation, 6 runs (spin-polarised): from 3.2 min (4 atoms, 7×7×7 k-mesh, 3 steps) to 8.8 min (8 atoms, 384 k-points, 3 steps) on 16 vCPUs (AMD EPYC), summing to 33 min.", "VASP, optB88-vdW single point with band energies (8 atoms, 384 k-points, bands at 108 k-points, spin-polarised): 6.2 min on 16 vCPUs (AMD EPYC).", "Together these used 21 vCPU-hours."]}}